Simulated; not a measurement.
{"material": "amorphous Si₅₇H₂₆N₁₇ at 2.243 g/cm³", "nominal_atomic_percent": {"H": 26.0, "N": 17.0, "Si": 57.0}, "how_its_cells_were_made": "Learned potentials (NEPs) cooled 6 melts of about 121 atoms (starting temperature 2800 to 3300 K) at 6.2 to 29 K/ps, at the stated density. Of several coolings of each, the amorphous one of lowest energy was annealed by the learned potential PET-MAD. The amorphous ones were 4 from NEP89 and 2 from the NEP fitted to PBEsol. VASP, in r²SCAN+rVV10 without spin, then relaxed each glass's atoms at 0 K. Springs hindered gas molecules from forming while it was hot. The density is an input. So fast a quench leaves far more dangling bonds than a real film has, and the composition may really crystallise or unmix.", "cell": "Number 5 of 6. One cell's values scatter about the glass's.", "atoms_in_the_cell": {"H": 31, "N": 21, "Si": 69}, "structure": {"method": "A learned potential's quench, last relaxed in r²SCAN+rVV10 by our DFT code.", "cubic_cell_side_angstrom": 11.877, "positions_angstrom": {"H": [[4.27, 6.02, 2.04], [11.23, 9.11, 4.37], [9.54, 9.13, 1.74], [0.29, 11.05, 0.16], [5.35, 2.1, 3.27], [1.1, 8.36, 1.39], [5.75, 0.43, 1.48], [4.65, 1.52, 0.36], [7.2, 8.37, 8.58], [11.47, 7.67, 7.31], [10.76, 1.69, 6.59], [9.03, 9.25, 6.49], [9.8, 9.74, 8.67], [0.16, 1.1, 3.87], [6.22, 2.09, 10.09], [6.35, 1.71, 5.43], [3.58, 11.7, 11.76], [8.22, 10.56, 9.92], [10.31, 1.42, 2.54], [3.14, 9.76, 8.97], [4.3, 10.97, 7.32], [0.12, 8.92, 11.84], [9.96, 0.24, 9.56], [1.16, 0.59, 7.21], [3.49, 11.05, 2.06], [9.29, 10.23, 4.53], [10.38, 0.11, 1.1], [4.63, 8.51, 8.42], [6.96, 10.18, 8.07], [1.1, 11.26, 2.48], [1.63, 9.1, 7.75]], "N": [[5.75, 11.36, 10.34], [6.31, 0.83, 7.86], [4.28, 3.69, 10.89], [8.98, 11.75, 7.31], [8.39, 5.12, 5.99], [5.77, 3.72, 1.34], [1.28, 0.75, 10.26], [3.86, 1.3, 9.35], [0.3, 10.12, 9.57], [7.51, 11.06, 2.88], [7.94, 0.04, 0.19], [3.16, 10.58, 9.55], [7.76, 1.89, 2.36], [8.3, 2.57, 6.96], [7.04, 11.08, 5.62], [9.0, 0.95, 4.72], [1.66, 11.75, 7.72], [11.43, 10.31, 6.73], [6.87, 4.13, 3.9], [10.34, 0.06, 10.48], [9.59, 3.57, 3.7]], "Si": [[1.82, 5.46, 5.04], [2.71, 6.94, 6.6], [0.03, 6.17, 3.72], [4.37, 8.72, 0.01], [3.28, 6.81, 11.26], [0.09, 11.45, 10.64], [5.94, 9.82, 5.17], [0.46, 3.62, 5.63], [0.29, 3.35, 1.08], [2.52, 0.22, 9.16], [6.39, 5.22, 0.68], [3.0, 3.78, 7.64], [3.29, 8.23, 3.59], [2.55, 3.5, 1.86], [0.03, 5.24, 11.56], [4.4, 2.96, 0.58], [11.21, 4.51, 7.71], [7.2, 0.39, 1.7], [6.47, 7.75, 5.93], [9.9, 7.61, 10.0], [4.86, 7.32, 7.54], [11.33, 3.89, 3.43], [2.34, 8.97, 5.57], [8.85, 4.16, 7.33], [3.26, 2.9, 9.76], [2.92, 5.77, 1.42], [7.64, 7.6, 9.78], [5.34, 4.73, 4.61], [3.19, 3.81, 4.08], [9.93, 6.38, 0.12], [9.55, 0.64, 11.87], [8.42, 4.7, 11.56], [1.17, 2.42, 10.72], [9.35, 1.3, 6.39], [7.95, 5.26, 9.3], [9.89, 2.93, 11.73], [3.22, 0.55, 4.64], [11.24, 3.65, 9.95], [6.56, 2.21, 6.81], [6.38, 9.7, 2.9], [8.67, 6.87, 6.16], [6.88, 7.43, 1.96], [1.5, 7.31, 2.36], [6.65, 8.51, 11.72], [4.22, 10.71, 10.85], [9.21, 7.69, 1.96], [10.38, 6.78, 7.85], [9.2, 1.95, 3.33], [8.26, 11.29, 4.43], [7.22, 10.75, 11.0], [0.02, 8.63, 10.39], [7.26, 11.39, 7.29], [9.82, 10.23, 7.29], [6.44, 2.94, 2.73], [5.19, 4.1, 6.91], [0.78, 10.29, 7.94], [5.78, 5.5, 8.6], [1.53, 5.63, 8.06], [1.09, 11.81, 3.87], [3.89, 10.62, 5.94], [8.47, 4.75, 4.29], [0.26, 9.99, 5.15], [5.56, 0.94, 9.42], [4.9, 5.3, 10.71], [5.33, 6.97, 3.99], [1.29, 6.65, 10.17], [2.43, 2.37, 5.81], [4.18, 9.74, 2.08], [9.69, 6.83, 4.03]]}}, "density": {"method": "It's an input.", "g_per_cm3": 2.24}, "pressure": {"method": "The static pressure at that density, in r²SCAN+rVV10 by our DFT code.", "known_error": "It was within 1.5 GPa of VASP's in 19 films. It depends on the quench, and isn't a prediction of a deposited film's stress.", "gpa": 3.3}, "thermal_conductivity": {"method": "Calculated by the harmonic theory of Allen and Feldman, in r²SCAN+rVV10 without spin, by our plane-wave PAW DFT code. That relaxed the cell's atoms again at its volume, to 0.003 eV/Å, and found its force constants by perturbation theory, at 500 eV and the k-point (¼, ¼, ¼). They were interpolated to 4×4×4 wavevectors. The long-ranged forces of the Born charges are left out in this cell, where the filled and empty levels at that k-point, which may be a defect's, lie within 0.5 eV, and the levels there are smeared by 0.05 eV. A mode's diffusivity sums its couplings to the others by the heat flux, and we gave that sum's delta function a Gaussian's standard deviation of 1.3 meV, which is four spacings of the lower half of the modes. The modes have Bose–Einstein statistics, and the structure is frozen at every temperature. Anharmonicity, the long free paths of sound waves, any electrons' heat and a film's interfaces are left out.", "known_error": "It failed its check, and can read far too low. For 17 films of silicon nitride, silicon and carbon at room temperature, it gave a median 0.7 of the measured value, and 0.4 to 1.0 for eight in ten. It told them apart no better than one constant does. Hydrogenated silicon came out at a third of the measured value, and a bulk diamond-like carbon at under a tenth. Three carbon films read 0.8 to 1.5 at room temperature, and 0.4 to 0.9 at 100 K.", "cautions": ["Some of these results are doubtful; see the notes after them."], "at_300_k_w_per_m_k": 0.62, "along_x_y_and_z_at_300_k_w_per_m_k": [0.7, 0.573, 0.587], "by_temperature_w_per_m_k": {"100 K": 0.358, "150 K": 0.472, "200 K": 0.542, "250 K": 0.588, "300 K": 0.62, "400 K": 0.659, "500 K": 0.681, "600 K": 0.694}, "notes_on_the_results": {"cautions": ["In this cell, halving or doubling the Gaussian changes the value at 100 K by 11%."]}}, "run_times": ["r²SCAN+rVV10 relaxation, perturbation theory and Allen–Feldman sums in our DFT code (121 atoms): 1,410 s on 16 vCPUs (AMD EPYC)."]}